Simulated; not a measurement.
{"material": "amorphous SiO₂/largely crystalline HfO₂ with an oxide layer of 75% Al and 25% Ca", "family": "dipole layers between amorphous silica and largely crystalline hafnia", "design": {"dopant": "Ca", "codopant": "Al", "share": 75}, "added_cations_1e14_per_cm2": {"Al": 5.44, "Ca": 1.81}, "method": "Learned potentials made this structure. NEP89 quenched the two films, and PET-MAD relaxed them, and then, with every mass set to 25 u, melted the middle of the stack at 5000 K, held it at 3200 K for 4.5 ps, cooled it to 1400 K in 9 ps and then to 100 K, and relaxed it. r²SCAN at 500 eV (PAW, Γ point, dipole correction) then relaxed it for up to 12 steps, towards 0.12 eV/Å. Atoms tagged 0 stayed where the potentials put them, and those tagged 2 moved as one body. The undoped stacks' and crystalline oxides' values were calculated beforehand in the DFT code, with the same PAW files. A threshold shift is the vacuum step of a blank, which is the same stack with a layer of HfO₂, less this stack's.", "check_against_measurements": "This method missed its check: for six elements, differences between mean shifts were 0.32 V off, where 0.25 was allowed and predicting no change gives 0.44. That supports a large change's direction, and not its size. The other quantities are unchecked. Measured with Al alone, in other stacks: +40 mV for each 10¹⁴/cm² (Suarez-Segovia et al., IEEE Electron Device Letters), and +0.12 V for 0.56 nm of its oxide (Zheng et al., IEEE Transactions on Electron Devices, 2022). No measured shift was compared for Ca.", "limits": "There is no silicon channel, gate metal or fixed charge, and the layer was put at the interface by hand. The potentials have no explicit long-range electrostatics. PET-MAD's energies favour large dipoles more than r²SCAN's do, so it probably exaggerates differences between layers. The slab's free faces can set its gap. The melt's height is fixed by an assumed volume for each oxide, which the added thickness mostly repeats.", "note": "This is one small glass. Its step scatters from glass to glass by 0.6 to 1.2 V, depending on the layer, so only the mean of many is a prediction. A state's shares are as the DFT code divides it among the atoms, and another division would give other shares.", "zero_of_the_shifts": "The blank only adds HfO₂ to HfO₂, which should shift nothing, yet its vacuum step lies 0.26 ± 0.05 V from that of the stack with no layer, for an unknown cause. So the zero of these shifts is unsure by about that much, and those from the blank were mostly more negative than the measured ones. This layer's mean shift is negative from the blank and positive from the stack with no layer, so the calculation doesn't show which way it moves a threshold.", "threshold_shift_of_all_cells_V": {"mean": -0.211, "standard_error": 0.076, "cells": 126, "mean_from_the_stack_with_no_layer": 0.06}, "r2SCAN": {"vacuum_step_hafnia_less_silica_eV": -1.065, "slab_gap_eV": 4.312, "highest_filled_state_shares": {"O": 0.94, "Si": 0.0, "Hf": 0.05, "Al": 0.01, "Ca": 0.0}, "lowest_empty_state_shares": {"O": 0.52, "Si": 0.03, "Hf": 0.39, "Al": 0.05, "Ca": 0.01}, "threshold_shift_V": 0.297, "largest_force_left_eV_per_angstrom": 0.102, "dopants": {"Al": {"effective_coordination_number": 4.15, "oxygen_bond_angstrom": 1.796, "share_of_its_oxygens_on_Si": 0.55, "share_of_its_oxygens_on_Hf": 0.4}, "Ca": {"effective_coordination_number": 4.84, "oxygen_bond_angstrom": 2.328, "share_of_its_oxygens_on_Si": 0.9, "share_of_its_oxygens_on_Hf": 0.2}}, "Si_O_Si_bridges": 39, "oxygens_on_one_Si": 18, "O_O_bonds": 0}, "structure_from_the_learned_potentials": {"cell_angstrom": [10.5, 10.5, 29.0], "elements": "O Si Si O O Si Si O O Si O O O O O O Si Si O O O O O Si O O O O O Si O O Si Si Si O O O O O Si O Si O O Si O Si O O O O O O Si Si Si O Si O Si O O O O O Si Si Si O O O O O Hf O O O O O Hf O Hf O Hf O O O O Hf O O O O O Hf O Hf Hf O Hf O O Hf Hf O O O O Hf O O Hf O O Hf Hf O Hf Hf O Hf Hf O O O Hf O O O O Hf O Hf O O Hf Hf O O O O O O Al O O O O O O Ca Al Al Al Ca Al O O O Al O O", "tags": "1000100101101101111100110000111110100111001011001001100111001011001001112222122121212212112222211222212112121122122112121111112121122112221111111111111111111111111", "positions_angstrom": [[10.377, 7.835, 12.213], [0.858, 0.258, 6.857], [0.683, 7.931, 6.509], [0.767, 7.976, 8.14], [5.866, 6.028, 11.562], [5.648, 7.048, 6.764], [1.409, 3.101, 6.922], [3.545, 5.434, 13.018], [6.904, 7.275, 5.712], [2.182, 9.985, 16.53], [9.082, 10.203, 11.792], [8.52, 2.298, 8.385], [5.233, 3.515, 12.564], [6.455, 0.109, 12.064], [2.857, 6.079, 8.229], [2.453, 8.525, 12.92], [8.24, 5.616, 14.129], [7.934, 0.744, 12.132], [7.894, 7.9, 11.451], [2.018, 9.238, 10.391], [10.346, 3.455, 6.664], [1.143, 9.414, 5.975], [5.523, 3.367, 17.791], [9.333, 8.666, 11.344], [4.306, 6.373, 6.108], [8.108, 4.556, 7.163], [7.948, 8.412, 7.796], [8.141, 2.042, 5.912], [6.392, 9.359, 9.789], [8.194, 2.98, 9.819], [8.315, 0.907, 13.753], [6.838, 5.314, 15.01], [4.682, 4.979, 11.966], [8.178, 8.204, 6.176], [5.461, 10.174, 10.833], [1.36, 10.481, 8.38], [1.685, 6.778, 5.981], [1.242, 2.532, 11.086], [4.442, 9.12, 11.613], [9.286, 4.534, 14.62], [8.206, 0.493, 6.465], [6.148, 6.028, 7.912], [4.791, 2.662, 13.954], [6.993, 0.261, 7.56], [8.148, 5.508, 12.504], [2.967, 8.431, 11.393], [1.627, 2.932, 8.509], [8.802, 3.104, 6.988], [9.941, 9.0, 9.883], [5.395, 8.51, 7.493], [6.852, 3.969, 9.414], [7.949, 2.035, 11.121], [3.91, 4.629, 10.503], [9.749, 0.4, 6.979], [2.838, 5.842, 6.635], [0.769, 3.491, 9.934], [7.468, 6.348, 11.274], [7.998, 6.071, 9.735], [6.639, 9.308, 8.228], [1.596, 1.596, 6.289], [9.659, 0.327, 14.649], [2.412, 4.269, 6.349], [3.089, 6.986, 10.708], [4.68, 0.845, 10.174], [9.667, 7.594, 5.986], [8.064, 9.692, 5.47], [2.793, 5.683, 9.81], [0.899, 9.18, 9.23], [7.376, 5.182, 8.48], [9.638, 3.751, 9.972], [5.511, 1.232, 14.318], [1.351, 5.027, 10.064], [4.537, 6.677, 21.718], [4.207, 8.427, 23.529], [3.059, 10.177, 23.103], [7.016, 4.927, 23.483], [8.902, 3.263, 19.28], [9.46, 8.43, 23.526], [7.059, 10.18, 21.524], [8.387, 7.153, 14.67], [0.395, 1.427, 21.997], [7.418, 2.431, 16.056], [5.652, 4.926, 22.005], [7.661, 8.063, 17.467], [3.062, 3.177, 23.101], [1.764, 4.932, 23.479], [6.045, 0.324, 17.519], [7.065, 6.671, 21.522], [0.161, 3.788, 17.021], [6.891, 10.114, 19.298], [4.535, 3.177, 21.71], [4.533, 10.18, 21.719], [9.786, 6.681, 21.713], [1.762, 1.427, 23.469], [9.46, 4.932, 23.53], [9.713, 8.425, 18.18], [3.077, 4.915, 19.367], [8.315, 6.678, 23.106], [5.65, 1.429, 22.008], [9.458, 1.423, 23.525], [8.313, 3.178, 23.111], [3.249, 10.46, 17.694], [1.809, 3.181, 21.517], [1.858, 3.1, 19.424], [3.952, 4.969, 17.535], [7.065, 3.178, 21.525], [2.402, 0.625, 15.398], [9.785, 3.181, 21.721], [0.45, 8.442, 19.808], [6.928, 0.588, 15.67], [9.779, 10.177, 21.708], [7.018, 8.427, 23.475], [9.627, 4.82, 18.313], [1.809, 10.174, 21.516], [1.814, 6.677, 21.517], [6.993, 3.343, 19.336], [6.872, 6.652, 19.008], [4.204, 1.432, 23.529], [1.978, 10.181, 19.445], [3.062, 6.676, 23.104], [8.815, 10.374, 15.95], [4.417, 1.6, 18.175], [1.994, 6.824, 19.389], [2.967, 8.516, 19.76], [7.636, 4.769, 17.678], [2.549, 8.605, 15.795], [0.4, 4.931, 22.002], [1.482, 3.707, 14.47], [1.766, 8.429, 23.473], [0.586, 4.856, 19.786], [8.892, 6.681, 19.082], [8.313, 10.177, 23.105], [7.016, 1.432, 23.484], [6.764, 7.382, 15.849], [6.056, 8.374, 19.767], [4.206, 4.923, 23.524], [0.399, 8.431, 21.998], [5.648, 8.428, 22.005], [0.592, 6.875, 17.544], [6.019, 1.498, 19.764], [6.034, 5.008, 19.886], [8.751, 9.964, 19.011], [5.634, 6.278, 17.299], [2.942, 5.447, 15.872], [6.562, 3.939, 16.228], [3.319, 2.085, 13.414], [2.976, 2.973, 17.678], [0.883, 9.785, 17.534], [0.741, 1.442, 19.822], [0.167, 9.671, 14.229], [3.279, 1.453, 19.769], [3.392, 2.33, 10.927], [1.874, 1.973, 14.407], [0.844, 8.15, 13.603], [1.996, 6.961, 16.315], [4.137, 9.754, 14.051], [2.322, 5.266, 14.245], [5.999, 9.058, 15.178], [4.926, 3.554, 15.295], [1.238, 6.689, 14.577], [10.415, 3.504, 15.331], [0.061, 1.734, 14.778], [3.117, 6.842, 17.769]]}, "structure_after_r2SCAN": {"cell_angstrom": [10.5, 10.5, 29.0], "elements": "O Si Si O O Si Si O O Si O O O O O O Si Si O O O O O Si O O O O O Si O O Si Si Si O O O O O Si O Si O O Si O Si O O O O O O Si Si Si O Si O Si O O O O O Si Si Si O O O O O Hf O O O O O Hf O Hf O Hf O O O O Hf O O O O O Hf O Hf Hf O Hf O O Hf Hf O O O O Hf O O Hf O O Hf Hf O Hf Hf O Hf Hf O O O Hf O O O O Hf O Hf O O Hf Hf O O O O O O Al O O O O O O Ca Al Al Al Ca Al O O O Al O O", "tags": "1000100101101101111100110000111110100111001011001001100111001011001001112222122121212212112222211222212112121122122112121111112121122112221111111111111111111111111", "positions_angstrom": [[10.446, 8.064, 12.162], [0.858, 0.258, 6.857], [0.683, 7.931, 6.509], [0.767, 7.976, 8.14], [5.98, 6.248, 11.385], [5.648, 7.048, 6.764], [1.409, 3.101, 6.922], [3.727, 5.729, 12.897], [6.904, 7.275, 5.712], [2.193, 10.672, 16.123], [9.091, 10.355, 11.723], [8.52, 2.298, 8.385], [5.469, 3.796, 12.334], [6.481, 0.124, 12.049], [2.857, 6.079, 8.229], [2.493, 8.81, 12.848], [8.352, 5.995, 14.023], [7.917, 0.848, 12.085], [7.964, 8.017, 11.342], [2.018, 9.336, 10.361], [10.346, 3.455, 6.664], [1.143, 9.414, 5.975], [5.563, 4.149, 17.415], [9.361, 8.824, 11.294], [4.306, 6.373, 6.108], [8.108, 4.556, 7.163], [7.948, 8.412, 7.796], [8.141, 2.042, 5.912], [6.436, 9.375, 9.782], [8.2, 3.011, 9.798], [8.356, 1.199, 13.633], [6.837, 5.779, 14.698], [4.811, 5.212, 11.825], [8.178, 8.204, 6.176], [5.514, 10.217, 10.794], [1.36, 10.481, 8.38], [1.685, 6.778, 5.981], [1.322, 2.596, 11.169], [4.485, 9.159, 11.506], [9.387, 5.022, 14.753], [8.206, 0.493, 6.465], [6.148, 6.028, 7.912], [4.858, 2.993, 13.656], [6.993, 0.261, 7.56], [8.311, 5.682, 12.414], [2.982, 8.546, 11.35], [1.627, 2.932, 8.509], [8.802, 3.104, 6.988], [9.918, 9.103, 9.811], [5.395, 8.51, 7.493], [6.852, 3.969, 9.414], [7.872, 2.117, 11.085], [3.985, 4.803, 10.41], [9.749, 0.4, 6.979], [2.838, 5.842, 6.635], [0.791, 3.5, 9.974], [7.592, 6.464, 11.173], [8.102, 6.073, 9.659], [6.639, 9.308, 8.228], [1.596, 1.596, 6.289], [9.741, 0.777, 14.535], [2.412, 4.269, 6.349], [2.992, 7.086, 10.685], [4.774, 0.914, 10.134], [9.667, 7.594, 5.986], [8.064, 9.692, 5.47], [2.775, 5.766, 9.807], [0.899, 9.18, 9.23], [7.376, 5.182, 8.48], [9.67, 3.722, 9.994], [5.548, 1.574, 14.055], [1.374, 5.033, 10.085], [4.441, 7.594, 21.327], [4.111, 9.343, 23.138], [2.963, 11.094, 22.712], [6.92, 5.844, 23.092], [8.891, 4.222, 18.979], [9.364, 9.347, 23.135], [6.963, 11.097, 21.132], [8.514, 7.557, 14.464], [0.299, 2.344, 21.606], [7.423, 2.919, 15.752], [5.556, 5.843, 21.614], [7.691, 8.79, 17.073], [2.966, 4.093, 22.71], [1.668, 5.849, 23.088], [5.954, 1.014, 17.214], [6.969, 7.588, 21.13], [0.397, 4.362, 16.995], [6.848, 11.014, 18.999], [4.439, 4.094, 21.319], [4.437, 11.097, 21.328], [9.69, 7.597, 21.322], [1.666, 2.344, 23.078], [9.364, 5.849, 23.138], [9.67, 9.319, 17.713], [2.981, 5.768, 19.171], [8.219, 7.594, 22.715], [5.554, 2.346, 21.617], [9.362, 2.34, 23.134], [8.217, 4.095, 22.72], [3.192, 11.328, 17.245], [1.713, 4.098, 21.126], [1.7, 4.004, 18.961], [4.069, 5.812, 17.499], [6.969, 4.094, 21.134], [2.407, 1.154, 14.854], [9.689, 4.098, 21.33], [0.366, 9.336, 19.396], [6.954, 1.051, 15.462], [9.683, 11.094, 21.317], [6.922, 9.344, 23.084], [9.599, 5.699, 17.874], [1.713, 11.091, 21.125], [1.718, 7.594, 21.126], [6.989, 4.238, 18.965], [6.879, 7.582, 18.734], [4.108, 2.348, 23.138], [1.911, 11.07, 19.05], [2.966, 7.593, 22.713], [8.921, 10.854, 15.869], [4.367, 2.42, 17.809], [1.886, 7.706, 19.05], [2.883, 9.42, 19.385], [7.66, 5.5, 17.241], [2.587, 9.232, 15.522], [0.304, 5.848, 21.611], [1.6, 4.175, 14.29], [1.67, 9.346, 23.082], [0.494, 5.787, 19.415], [8.879, 7.496, 18.718], [8.217, 11.093, 22.714], [6.92, 2.348, 23.093], [6.83, 7.901, 15.555], [6.008, 9.279, 19.408], [4.11, 5.84, 23.133], [0.303, 9.348, 21.607], [5.552, 9.345, 21.614], [0.582, 7.637, 17.19], [5.976, 2.403, 19.379], [5.918, 5.894, 19.449], [8.678, 10.77, 18.643], [5.669, 7.134, 17.069], [3.181, 6.115, 15.703], [6.513, 4.407, 15.842], [3.405, 2.554, 12.994], [3.047, 3.896, 17.399], [0.873, 10.562, 17.099], [0.656, 2.316, 19.437], [0.193, 10.082, 14.09], [3.207, 2.268, 19.368], [3.497, 2.5, 10.599], [1.854, 2.475, 13.828], [0.875, 8.536, 13.525], [2.09, 7.585, 16.069], [4.178, 10.141, 13.837], [2.512, 5.71, 14.153], [6.086, 9.562, 14.881], [4.937, 3.898, 14.97], [1.324, 7.085, 14.453], [10.616, 3.969, 15.295], [0.08, 2.232, 14.557], [3.136, 7.642, 17.535]]}, "run_times": ["melt and quench of 2 cells with the learned potential PET-MAD, 64 runs (163 atoms): 1,989 to 5,285 s each on 4 vCPUs (AMD EPYC, Intel Xeon).", "r²SCAN relaxation, 127 runs (163 atoms): 100 to 832 s each on 16 vCPUs (AMD EPYC, Intel Xeon).", "HSE06 single point, 4 runs (163 atoms): 403 to 799 s each on 16 vCPUs (AMD EPYC, Intel Xeon)."]}